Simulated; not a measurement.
{"formula": "SiAs", "space_group": "C2/m", "property": "Seebeck coefficient against doping and temperature", "of": {"carriers": "electrons"}, "method": {"name": "Boltzmann equation at a constant relaxation time, on HSE06's bands with spin–orbit coupling, as our own script fitted them to its levels and r²SCAN's", "program": "The DFT code and BoltzTraP2 26.3.1", "known_error": "In our only tests with gaps over 1 eV in r²SCAN, on three oxides and TiCoSb, whose gaps reach 2.2 eV, it fell short of all 14 measured coefficients, typically by a third. Our checks add no k-points between the lines that a note describes, so a value can occasionally be off by several times what they show, above all where many bands cross near an edge, as in a supercell."}, "notes": ["Each mass is that of one parabolic band with as many electrons and the same conductivity or Seebeck coefficient.", "The values without an axis are for grains of all orientations side by side. In so low a symmetry the axes are the conductivity's principal ones, which are found anew at each doping and temperature.", "While one sign of carrier conducts, the coefficient depends on how the relaxation time changes with energy, and not on its length. The second set of values has scattering in proportion to the density of states, which in doped crystals missed measurements by more, nearly always falling short, and sometimes had the wrong sign.", "Doping only moves the Fermi level in the static crystal's bands, which is crude at 10²¹ per cm³. Phonon drag and polarons are left out, and whether the crystal can be so doped or so heated isn't calculated.", "The remaining notes are on the crystal's structure and ground state.", "The gap in r²SCAN+rVV10 is typically 20 to 30% too narrow, by our tests."], "structure": {"cell": {"a": 16.235, "b": 3.67, "c": 9.63, "beta": 107.04}, "sites": [["Si", "4i", 0.0665, 0, 0.0901], ["Si", "4i", 0.2629, 0, 0.7063], ["Si", "4i", 0.368, 0, 0.5853], ["As", "4i", 0.0383, 0, 0.322], ["As", "4i", 0.3342, 0, 0.3282], ["As", "4i", 0.3496, 0, 0.9524]], "relaxed_in": "r²SCAN+rVV10", "starting_structure": "a calculated one from the Open Quantum Materials Database"}, "values": {"net_doping_per_cm3": [1e+18, 1e+19, 1e+20, 1e+21], "seebeck_coefficient_microvolt_per_K": {"300 K": [-493, -299, -144, -64], "600 K": [-631, -434, -252, -110], "900 K": [-705, -507, -315, -144]}, "seebeck_coefficient_with_scattering_by_density_of_states_microvolt_per_K": {"300 K": [-433, -237, -67, -19], "600 K": [-525, -328, -146, -47], "900 K": [-596, -399, -210, -77]}, "seebeck_coefficient_by_axis_microvolt_per_K": {"best conducting": {"300 K": [-482, -288, -130, -73], "600 K": [-606, -410, -281, -121], "900 K": [-730, -532, -338, -155]}, "second": {"300 K": [-497, -304, -162, -54], "600 K": [-660, -464, -228, -96], "900 K": [-681, -484, -292, -131]}, "third": {"300 K": [-514, -318, -144, -60], "600 K": [-626, -429, -241, -106], "900 K": [-694, -497, -304, -139]}}, "conductivity_over_relaxation_time_1e18_per_ohm_m_s": {"300 K": [0.065, 0.66, 6.7, 64], "600 K": [0.065, 0.65, 6.5, 59], "900 K": [0.061, 0.61, 6.0, 55]}, "conductivity_over_relaxation_time_by_axis_1e18_per_ohm_m_s": {"best conducting": {"300 K": [0.094, 0.94, 9.0, 95], "600 K": [0.081, 0.81, 7.8, 88], "900 K": [0.08, 0.8, 8.1, 82]}, "second": {"300 K": [0.065, 0.65, 6.7, 63], "600 K": [0.075, 0.75, 7.7, 58], "900 K": [0.067, 0.67, 6.5, 52]}, "third": {"300 K": [0.038, 0.39, 4.4, 33], "600 K": [0.04, 0.4, 4.0, 32], "900 K": [0.036, 0.36, 3.5, 30]}}, "undoped_seebeck_coefficient_microvolt_per_K": {"900 K": -225}, "undoped_seebeck_coefficient_with_scattering_by_density_of_states_microvolt_per_K": {"900 K": 92}, "undoped_seebeck_coefficient_by_axis_microvolt_per_K": {"best conducting": {"900 K": 264}, "second": {"900 K": -461}, "third": {"900 K": -878}}, "undoped_conductivity_over_relaxation_time_1e18_per_ohm_m_s": {"900 K": 0.0012}, "undoped_conductivity_over_relaxation_time_by_axis_1e18_per_ohm_m_s": {"best conducting": {"900 K": 0.0015}, "second": {"900 K": 0.0013}, "third": {"900 K": 0.00068}}, "undoped_carriers_of_each_sign_per_cm3": {"900 K": 1.1e+16}, "fermi_level_above_the_conduction_band_bottom_eV": {"300 K": [-0.08, -0.02, 0.07, 0.24], "600 K": [-0.23, -0.11, 0.03, 0.22], "900 K": [-0.41, -0.23, -0.04, 0.2]}, "conductivity_mass_in_electron_masses": {"300 K": [0.43, 0.43, 0.42, 0.44], "600 K": [0.43, 0.43, 0.43, 0.48], "900 K": [0.46, 0.46, 0.47, 0.52]}, "seebeck_mass_in_electron_masses": {"300 K": [1.0, 1.0, 1.2, 2.2], "600 K": [1.5, 1.5, 1.6, 2.0], "900 K": [1.7, 1.7, 1.8, 1.9]}, "highest_power_factor_over_relaxation_time_1e10_W_per_m_K2_s": {"300 K": 27, "600 K": 73, "900 K": 110}, "doping_at_that_power_factor_per_cm3": {"300 K": 8e+20, "600 K": 8e+20, "900 K": 9e+20}, "seebeck_coefficient_at_that_power_factor_microvolt_per_K": {"300 K": -72, "600 K": -125, "900 K": -152}, "with_a_coefficient_of_at_least_100_microvolt_per_K": {"highest_power_factor_over_relaxation_time_1e10_W_per_m_K2_s": {"300 K": 23}, "doping_at_that_power_factor_per_cm3": {"300 K": 3e+20}, "seebeck_coefficient_at_that_power_factor_microvolt_per_K": {"300 K": -101}}, "gap_of_these_bands_eV": 1.52}, "ground_state": {"method": "r²SCAN+rVV10", "program": "dft", "energy_above_hull_meV_per_atom": 0, "magnetic_order": "none"}, "notes_on_the_results": {"notes": ["The bands are r²SCAN's, corrected by a fit to HSE06's own levels at 36 k-points. Near the edges the fit misses a point that is left out of it by about 7 meV, on average.", "The bands have a gap of 1.52 eV, against a gap of 1.20 eV in r²SCAN with spin–orbit coupling.", "Within 0.3 eV of their bottom, the conduction bands have minima at a point near k = (0.03, 0.34, −0.5) (2 valleys), at a point near k = (0.01, 0.32, −0.5) (2 valleys, 0.06 eV higher), at the zone-boundary point k = (1, 0, −0.5) (one valley, 0.10 eV higher), at Γ (one valley, 0.13 eV higher) and further off at other points. Here k is in the reciprocal axes of the conventional cell. Valleys with a barrier of under 15 meV between them count as one. Where two bands cross, the interpolation can make the crossing look like a valley.", "The sums count the calculated bands' states within 1.2 eV of the band edges, with BoltzTraP2's limit on the Fermi function's argument (fd._FD_XMAX) set to 60. For the second set, our script finds the mean squared velocity at each energy in bins of 0.005 meV, on up to eight randomly shifted k-meshes.", "BoltzTraP2 interpolated the bands from 1,060 k-points that symmetry leaves distinct, and misses further points near the edges by about 1 meV. The crystal's lattice planes lie up to 9.2 Å apart, so each k-point near a band edge was put on a line of 12 across the zone, at right angles to those planes. As a check, the sums were repeated with lines of half as many, and with a Fourier series that is smoother from one line to the next, each time with other random shifts. That changes the given tables of Seebeck coefficients and conductivities by 4% or less, with a coefficient's size taken as at least 86 μV/K and at most 500.", "The undoped values hang on the gap, and the coefficient above all on the assumption that electrons and holes have the same relaxation time. At 900 K the two sets disagree even in its sign, so the bands alone don't settle it. At 900 K they hold only for a perfect crystal, since a real one's defects can outnumber so few carriers. At 300 and 600 K so few carriers cross the gap that they aren't given.", "The highest power factor is sought among the dopings of 10¹⁷ to 10²¹ per cm³ that give the coefficient the carriers' own sign, and leave the Fermi level within 0.5 eV of the gap. At 300 K its coefficient is under 100 μV/K in size, so the carriers' own conduction of heat would leave a poor thermoelectric."]}, "run_times": {"this_property": ["r²SCAN single point, 2 runs (12 atoms): 6 s (36 k-points) and 26 s (144 k-points) on 4 vCPUs (Intel Xeon).", "r²SCAN single point with band energies, 4 runs (12 atoms, 36 k-points): from 7 s (bands at 15 k-points) to 22 s (bands at 90 k-points) on 4 vCPUs, summing to 50 s.", "r²SCAN+SOC single point with band energies, 14 runs (12 atoms, 36 k-points): from 10 s (bands at 6 k-points) to 96 s (bands at 115 k-points) on 16 vCPUs, summing to 9.5 min.", "Gaussian-process model of a hybrid's correction to the bands, 3 runs: 2 s each on 4 vCPUs (Intel Xeon), summing to 6 s.", "HSE06+SOC single point with band energies, 2 runs (12 atoms, 15 k-points, light settings): 85 s (bands at 12 k-points) and 2.0 min (bands at 18 k-points) on 16 vCPUs (AMD EPYC).", "BoltzTraP2, band interpolation and Boltzmann transport, 3 runs (12 atoms, 10 bands): from 12 s (847 irreducible k-points) to 13 s (1,060 irreducible k-points) on 4 vCPUs (Intel Xeon), summing to 38 s.", "BoltzTraP2, band interpolation and search for valleys (12 atoms, 10 bands, 491 irreducible k-points): 4 s on 4 vCPUs (Intel Xeon).", "Together these used 3.6 vCPU-hours."]}}